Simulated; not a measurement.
{"formula": "Cs2SiPo3", "space_group": "C2/m", "property": "Bader charges", "method": {"name": "r²SCAN+rVV10, with Bader's analysis of the density", "program": "our DFT code", "known_error": "In our tests on over 100 crystals, our DFT code's and VASP's mean charges of an element differed by 0.01 e in the median, and by about 0.3 e at most, in perchlorates, where our DFT code's match a calculation with all the electrons."}, "notes": ["Sites are numbered by element in the order of the structure's list, and are given only where an element's atoms differ by 0.05 e or more.", "A Bader charge is not an oxidation state: in a salt it's usually smaller, and in an alloy it also counts how the atoms share the space.", "Our own script averages the atoms' charges, and gives any maximum of the density on a bond between two like atoms of a non-metal or metalloid to those atoms.", "The values leave out spin–orbit coupling.", "The remaining notes are on the crystal's structure and ground state.", "Nearly all the compounds of Po from which the hull is built are copies of like elements' compounds, so a missing competing phase is likelier than usual.", "The ground state's two gaps alone don't show whether spin–orbit coupling has inverted the bands.", "Without spin–orbit coupling, the gap in r²SCAN+rVV10 of a compound of Pb, Bi or Po can be far wider than the real one, as it is in PbTe and Bi₂Te₃.", "With spin–orbit coupling a gap in r²SCAN+rVV10 is usually too narrow, unless the bands are inverted, so it needn't be nearer the real one than the gap without."], "structure": {"cell": {"a": 14.619, "b": 7.872, "c": 10.9, "beta": 119.77}, "sites": [["Cs", "4i", 0.0988, 0, 0.368], ["Cs", "4i", 0.296, 0, 0.159], ["Si", "4i", 0.3871, 0, 0.8125], ["Po", "4g", 0, 0.2527, 0], ["Po", "4i", 0.1963, 0, 0.7631], ["Po", "4i", 0.4084, 0, 0.5918]], "relaxed_in": "r²SCAN+rVV10", "starting_structure": "a guess, made by putting other elements into another crystal's structure, with its cell estimated from like compounds, by learned potentials and a fit to DFT's volumes"}, "values": {"mean_charges_e": {"Cs": 0.76, "Si": 0.49, "Po": -0.67}, "charges_of_unlike_sites_e": {"Po1": -0.53, "Po2": -0.77, "Po3": -0.7}, "mean_basin_volumes_Å3": {"Cs": 41.8, "Si": 20.3, "Po": 56.1}}, "ground_state": {"method": "r²SCAN+rVV10", "program": "our DFT code", "energy_above_hull_meV_per_atom": 54, "magnetic_order": "none"}, "run_times": {"this_property": ["Our DFT code, r²SCAN+rVV10 single point with Bader charges (12 atoms, 72 k-points): 25 s on 16 vCPUs (Intel Xeon)."]}}